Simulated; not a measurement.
{"formula": "HfFeSi", "space_group": "Pnma", "property": "Raman spectrum", "method": {"name": "harmonic modes at Γ, from force constants by displacements in r²SCAN", "program": "The DFT code, with our own scripts for the modes and their symmetries", "known_error": "In our tests on 8 metals, half of 23 measured Raman lines were met within 2.1%, but three were 13 to 15% off."}, "notes": ["Only a few kinds of bond are examined in naming a mode's motion, so it may also stretch others.", "The lines' areas aren't calculated.", "Scattering by magnons is left out.", "The k-points can move a metal's low modes far: in our tests a denser mesh raised one by half in one metal, and made a large imaginary one real in another.", "The values leave out spin–orbit coupling.", "The remaining notes are on the crystal's structure and ground state.", "r²SCAN can give a metal moments that are too large, or that the real one lacks, and can choose the wrong order."], "caution": "Some of these results are doubtful; see the notes after them.", "structure": {"cell": {"a": 6.523, "b": 3.618, "c": 7.575}, "sites": [["Hf", "4c", -0.0339, 0.25, 0.1757], ["Fe", "4c", 0.3687, 0.25, 0.9398], ["Si", "4c", 0.236, 0.25, 0.6265]], "relaxed_in": "r²SCAN", "starting_structure": "a calculated one from the Materials Project"}, "values": {"lines_allowed_by_symmetry": 18, "strongest_line_cm-1": null, "strongest_line_percent_of_area": null, "strongest_line_efficiency_1e-9_per_cm_per_sr": null, "total_efficiency_1e-9_per_cm_per_sr": null, "lines": [{"frequency_cm-1": 100, "symmetry": "Ag", "kinetic_energy_and_motion": "Hf 86%"}, {"frequency_cm-1": 102, "symmetry": "B1g", "kinetic_energy_and_motion": "Hf 89%"}, {"frequency_cm-1": 119, "symmetry": "Ag", "kinetic_energy_and_motion": "Hf 88%"}, {"frequency_cm-1": 130, "symmetry": "B2g", "kinetic_energy_and_motion": "Hf 94%"}, {"frequency_cm-1": 142, "symmetry": "B3g", "kinetic_energy_and_motion": "Hf 100%"}, {"frequency_cm-1": 152, "symmetry": "B2g", "kinetic_energy_and_motion": "Hf 99%"}, {"frequency_cm-1": 180, "symmetry": "B3g", "kinetic_energy_and_motion": "Fe 91%"}, {"frequency_cm-1": 184, "symmetry": "B1g", "kinetic_energy_and_motion": "Fe 91%"}, {"frequency_cm-1": 200, "symmetry": "Ag", "kinetic_energy_and_motion": "Fe 73%"}, {"frequency_cm-1": 210, "symmetry": "B2g", "kinetic_energy_and_motion": "Fe 96%"}, {"frequency_cm-1": 235, "symmetry": "Ag", "kinetic_energy_and_motion": "Fe 91%"}, {"frequency_cm-1": 255, "symmetry": "B2g", "kinetic_energy_and_motion": "Fe 93%"}, {"frequency_cm-1": 325, "symmetry": "B2g", "kinetic_energy_and_motion": "Si 91%; stretches Fe–Si"}, {"frequency_cm-1": 360, "symmetry": "Ag", "kinetic_energy_and_motion": "Si 78%, Fe 20%; stretches Fe–Si"}, {"frequency_cm-1": 378, "symmetry": "B2g", "kinetic_energy_and_motion": "Si 94%; stretches Fe–Si"}, {"frequency_cm-1": 383, "symmetry": "Ag", "kinetic_energy_and_motion": "Si 89%; stretches Fe–Si"}, {"frequency_cm-1": 389, "symmetry": "B3g", "kinetic_energy_and_motion": "Si 91%; stretches Fe–Si"}, {"frequency_cm-1": 393, "symmetry": "B1g", "kinetic_energy_and_motion": "Si 90%; stretches Fe–Si"}], "optical_modes_by_where_symmetry_allows_them": {"Raman": "6Ag + 3B1g + 6B2g + 3B3g", "infrared": "5B1u + 2B2u + 5B3u", "neither Raman nor infrared": "3Au"}}, "ground_state": {"method": "r²SCAN", "program": "dft", "energy_above_hull_meV_per_atom": 0, "magnetic_order": "ferromagnetic"}, "notes_on_the_results": {"notes": ["In r²SCAN the crystal has no gap, so any laser would be in resonance.", "A separate calculation of its harmonic spectrum, by frozen waves, found no imaginary mode at its own wavevectors."]}, "run_times": {"this_property": ["r²SCAN finite-difference Γ-point phonons with their ground state (12 atoms, 500 k-points, spin-polarised): 25 min on 16 vCPUs (Intel Xeon)."]}}